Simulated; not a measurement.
{"formula": "RuSbAs", "space_group": "Pmn2_1", "property": "band gap under pressure", "method": {"name": "r²SCAN, from cells of slightly less and more volume with the shape and atoms relaxed, at 0 K", "program": "dft", "known_error": "In our tests of r²SCAN on nine mostly stiff crystals without moments, the gap's dE/d ln V was on average 1.0 eV from the measured one and its dE/dP 7 meV per GPa, though a soft crystal's error per GPa can be many times that."}, "notes": ["The slopes leave out spin–orbit coupling, which can change them."], "caution": "Some of these results are doubtful; see the notes after them.", "structure": {"cell": {"a": 3.114, "b": 6.466, "c": 5.705}, "sites": [["Ru", "2a", 0, 0.2333, 0], ["Sb", "2a", 0, 0.616, 0.1622], ["As", "2a", 0, 0.8903, 0.8082]], "relaxed_in": "r²SCAN", "starting_structure": "a calculated one from the Open Quantum Materials Database"}, "values": {"gap_slope_with_pressure_meV_per_GPa": 4.0, "gap_slope_with_log_volume_eV": -0.56, "least_direct_gap_slope_with_log_volume_eV": -0.88, "hydrostatic_bulk_modulus_GPa": 140}, "ground_state": {"method": "r²SCAN", "program": "dft", "energy_above_hull_meV_per_atom": 27, "band_gap_eV": 0.18, "band_gap_with_spin_orbit_eV": 0.14, "magnetic_order": "none"}, "notes_on_the_results": {"notes": ["With 1% less and more volume (steps of 0.01 in ln V), and the shape and atoms relaxed, the pressure changes by +1.43 and −1.36 GPa, which is a bulk modulus of 140 GPa. Each 1% of volume changes a by 0.46%, b by 0.30% and c by 0.25%.", "The r²SCAN gap changes by +5 meV when squeezed and by −6 meV when stretched, so dE/d ln V is −0.56 eV and dE/dP is 4.0 meV per GPa.", "The least direct gap changes by +8 meV when squeezed and by −9 meV when stretched, so its dE/d ln V is −0.88 eV and its dE/dP is 6.3 meV per GPa.", "A slope of under 1 eV in the volume is within the method's error, so even its sign is unsure.", "The remaining notes are on the crystal's structure and ground state.", "In r²SCAN, a gap as narrow as this crystal's is often half the real one, or less."]}, "run_times": {"this_property": ["r²SCAN relaxation in a fixed cell, 6 runs (6 atoms, 360 k-points): from 21 s (1 step) to 71 s (5 steps) on 4 vCPUs (Intel Xeon), summing to 4.5 min.", "r²SCAN single point with band energies, 3 runs (6 atoms, 200 k-points, bands at 215 k-points): 10 to 14 s each on 4 vCPUs (AMD EPYC), summing to 36 s.", "Together these used 20 vCPU-minutes."]}}